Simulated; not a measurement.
{"material": "amorphous SiO₂/largely crystalline HfO₂ with an oxide layer of 50% Li and 50% P", "family": "dipole layers between amorphous silica and largely crystalline hafnia", "design": {"dopant": "Li", "codopant": "P", "share": 50}, "added_cations_1e14_per_cm2": {"Li": 3.63, "P": 3.63}, "method": "Learned potentials made this structure. NEP89 quenched the two films, and PET-MAD relaxed them, and then, with every mass set to 25 u, melted the middle of the stack at 5000 K, held it at 3200 K for 4.5 ps, cooled it to 1400 K in 9 ps and then to 100 K, and relaxed it. r²SCAN at 500 eV (PAW, Γ point, dipole correction) then relaxed it for up to 12 steps, towards 0.12 eV/Å. Atoms tagged 0 stayed where the potentials put them, and those tagged 2 moved as one body. The undoped stacks' and crystalline oxides' values were calculated beforehand in the DFT code, with the same PAW files. A threshold shift is the vacuum step of a blank, which is the same stack with a layer of HfO₂, less this stack's. In trials with P alone, no chain of bonds joined the silica to the hafnia in 3 of 16 cells. The shift of such a cell is that of two separate faces with the oxide between them, and not of a bonded gate stack.", "check_against_measurements": "This method missed its check: for six elements, differences between mean shifts were 0.32 V off, where 0.25 was allowed and predicting no change gives 0.44. That supports a large change's direction, and not its size. The other quantities are unchecked. No measured shift was compared for Li. No measured shift was compared for P.", "limits": "There is no silicon channel, gate metal or fixed charge, and the layer was put at the interface by hand. The potentials have no explicit long-range electrostatics. PET-MAD's energies favour large dipoles more than r²SCAN's do, so it probably exaggerates differences between layers. The slab's free faces can set its gap. The melt's height is fixed by an assumed volume for each oxide, which the added thickness mostly repeats.", "note": "This is one small glass. Its step scatters from glass to glass by 0.6 to 1.2 V, depending on the layer, so only the mean of many is a prediction. A state's shares are as the DFT code divides it among the atoms, and another division would give other shares.", "zero_of_the_shifts": "The blank only adds HfO₂ to HfO₂, which should shift nothing, yet its vacuum step lies 0.26 ± 0.05 V from that of the stack with no layer, for an unknown cause. So the zero of these shifts is unsure by about that much, and those from the blank were mostly more negative than the measured ones.", "threshold_shift_of_all_cells_V": {"mean": -0.717, "standard_error": 0.1, "cells": 127, "mean_from_the_stack_with_no_layer": -0.445}, "r2SCAN": {"vacuum_step_hafnia_less_silica_eV": -1.697, "slab_gap_eV": 3.473, "highest_filled_state_shares": {"O": 0.93, "Si": 0.05, "Hf": 0.0, "P": 0.0, "Li": 0.02}, "lowest_empty_state_shares": {"O": 0.38, "Si": 0.0, "Hf": 0.62, "P": 0.0, "Li": 0.0}, "threshold_shift_V": 0.328, "largest_force_left_eV_per_angstrom": 0.071, "dopants": {"Li": {"effective_coordination_number": 2.93, "oxygen_bond_angstrom": 1.847, "share_of_its_oxygens_on_Si": 0.33, "share_of_its_oxygens_on_Hf": 0.33}, "P": {"effective_coordination_number": 3.93, "oxygen_bond_angstrom": 1.539, "share_of_its_oxygens_on_Si": 0.44, "share_of_its_oxygens_on_Hf": 0.38}}, "Si_O_Si_bridges": 41, "oxygens_on_one_Si": 14, "O_O_bonds": 0}, "structure_from_the_learned_potentials": {"cell_angstrom": [10.5, 10.5, 29.0], "elements": "O O Si O O O O Si Si O O Si O O O Si O O Si Si Si O O Si O O O Si O O Si Si O O O O O Si Si O O O Si Si O O Si O O Si O O O O O O O O O Si O Si Si O O O O Si Si O O Si Hf O O O Hf Hf O O O Hf O Hf O Hf Hf O O Hf Hf O O O O Hf O O O O Hf Hf O Hf Hf O O O O O O O O O Hf Hf Hf Hf O O O O O Hf O O Hf O O O O Hf O O O Hf Hf O O O Hf O O O O O O P O P Li O O O Li O O O P Li P O O Li", "tags": "10001011101011000110110111110011001110110101000100010101111001010000100011221212111121222222212221121212211211221112122212211111111212221122122111111111111111111111", "positions_angstrom": [[9.022, 0.776, 12.763], [0.514, 7.755, 8.133], [7.578, 5.099, 6.172], [5.448, 2.96, 7.526], [0.158, 8.389, 10.715], [6.96, 9.418, 5.954], [9.498, 9.23, 14.321], [9.714, 3.825, 16.751], [2.83, 0.437, 9.727], [1.35, 4.02, 5.587], [4.748, 8.32, 12.976], [0.034, 3.964, 6.572], [1.683, 1.218, 10.68], [4.052, 6.065, 11.492], [3.249, 5.728, 5.818], [6.077, 6.374, 8.425], [7.47, 6.648, 5.598], [9.5, 6.478, 9.467], [10.139, 10.494, 13.572], [3.808, 7.034, 6.582], [7.464, 0.952, 12.259], [6.788, 2.115, 13.038], [5.039, 7.69, 5.753], [8.449, 8.14, 14.864], [0.849, 10.073, 12.575], [8.304, 9.111, 9.716], [5.904, 4.362, 12.033], [5.157, 5.033, 10.854], [6.71, 7.757, 7.858], [0.316, 5.029, 7.763], [7.988, 0.203, 9.348], [3.727, 7.105, 12.664], [4.504, 6.445, 7.956], [2.979, 3.756, 7.658], [8.381, 8.066, 16.451], [3.413, 10.275, 11.163], [9.001, 2.564, 17.603], [4.164, 3.02, 8.483], [2.156, 0.392, 12.078], [8.495, 7.297, 11.718], [4.05, 3.232, 5.335], [1.554, 6.227, 10.051], [5.555, 2.891, 5.919], [9.168, 7.861, 10.277], [9.461, 0.794, 8.766], [3.743, 1.508, 8.891], [9.966, 0.881, 7.236], [7.601, 1.081, 10.625], [0.534, 10.145, 6.924], [2.902, 4.169, 6.067], [2.411, 9.718, 8.663], [6.115, 6.074, 9.983], [6.595, 4.036, 5.407], [1.825, 4.473, 13.822], [0.008, 2.388, 6.959], [5.351, 10.432, 14.637], [6.918, 8.362, 14.407], [3.432, 6.412, 14.095], [2.405, 7.846, 12.068], [0.559, 6.25, 8.774], [9.084, 4.483, 6.006], [5.898, 9.253, 13.552], [1.488, 8.949, 7.577], [4.478, 3.95, 9.787], [8.576, 0.774, 6.426], [6.12, 1.372, 5.744], [6.996, 5.216, 7.707], [7.029, 0.372, 6.68], [1.157, 7.25, 11.302], [2.605, 8.134, 6.691], [6.599, 0.377, 8.305], [6.583, 7.89, 6.234], [1.953, 1.975, 18.212], [2.973, 8.979, 20.0], [6.607, 5.487, 23.657], [1.688, 0.239, 21.851], [4.627, 3.684, 19.534], [2.799, 8.986, 22.133], [5.378, 1.683, 16.552], [9.465, 3.737, 21.653], [6.395, 3.764, 18.174], [2.031, 5.57, 18.07], [0.668, 3.749, 17.629], [9.739, 3.752, 19.498], [4.164, 1.989, 23.622], [1.787, 9.04, 18.242], [0.212, 0.235, 23.238], [4.218, 0.239, 21.657], [9.413, 1.988, 23.613], [2.802, 1.988, 22.142], [8.049, 5.486, 22.129], [9.412, 5.491, 23.609], [6.608, 8.982, 23.658], [3.138, 2.006, 20.008], [1.356, 1.987, 23.665], [5.463, 0.233, 23.242], [4.215, 3.736, 21.658], [0.613, 0.287, 17.957], [8.145, 7.59, 19.037], [6.934, 3.734, 21.85], [4.526, 7.24, 19.469], [5.462, 7.234, 23.236], [3.159, 7.372, 18.022], [5.463, 3.735, 23.243], [8.05, 1.986, 22.135], [8.413, 5.328, 20.089], [0.537, 5.336, 19.681], [1.685, 3.737, 21.852], [3.173, 5.481, 19.862], [5.636, 9.021, 19.567], [9.462, 7.235, 21.646], [6.935, 0.235, 21.848], [0.7, 7.253, 17.942], [7.293, 0.271, 16.4], [7.181, 1.83, 18.096], [0.21, 3.736, 23.241], [7.086, 8.83, 17.794], [2.799, 5.488, 22.136], [1.354, 5.489, 23.659], [9.466, 0.24, 21.65], [5.928, 7.071, 17.83], [4.213, 7.234, 21.652], [6.607, 1.983, 23.662], [4.402, 0.13, 19.597], [8.344, 2.121, 19.977], [0.489, 2.128, 19.719], [9.829, 0.426, 19.514], [5.657, 5.511, 19.862], [8.97, 4.842, 12.5], [4.149, 4.104, 14.777], [3.084, 0.24, 18.127], [0.21, 7.236, 23.233], [0.176, 9.02, 19.734], [1.682, 7.237, 21.841], [4.165, 8.984, 23.608], [8.049, 8.985, 22.128], [7.163, 5.644, 18.488], [5.631, 1.723, 19.437], [6.933, 7.236, 21.84], [1.356, 8.983, 23.658], [9.969, 7.075, 19.557], [9.414, 8.987, 23.603], [4.163, 5.489, 23.613], [3.31, 3.63, 18.019], [0.261, 6.508, 12.463], [9.611, 3.878, 15.233], [8.998, 5.009, 17.692], [1.92, 0.735, 15.038], [2.305, 1.867, 16.003], [9.232, 6.282, 12.676], [3.986, 2.964, 16.185], [2.433, 5.398, 16.109], [2.651, 0.983, 13.583], [0.391, 0.976, 14.669], [7.496, 3.752, 12.511], [8.912, 6.734, 14.129], [5.265, 9.679, 17.038], [8.033, 10.412, 18.769], [2.926, 5.007, 14.674], [5.293, 3.279, 13.404], [5.761, 0.282, 16.087], [6.681, 10.018, 12.402], [2.137, 9.865, 15.597], [0.061, 4.027, 13.741]]}, "structure_after_r2SCAN": {"cell_angstrom": [10.5, 10.5, 29.0], "elements": "O O Si O O O O Si Si O O Si O O O Si O O Si Si Si O O Si O O O Si O O Si Si O O O O O Si Si O O O Si Si O O Si O O Si O O O O O O O O O Si O Si Si O O O O Si Si O O Si Hf O O O Hf Hf O O O Hf O Hf O Hf Hf O O Hf Hf O O O O Hf O O O O Hf Hf O Hf Hf O O O O O O O O O Hf Hf Hf Hf O O O O O Hf O O Hf O O O O Hf O O O Hf Hf O O O Hf O O O O O O P O P Li O O O Li O O O P Li P O O Li", "tags": "10001011101011000110110111110011001110110101000100010101111001010000100011221212111121222222212221121212211211221112122212211111111212221122122111111111111111111111", "positions_angstrom": [[9.052, 0.634, 12.862], [0.514, 7.755, 8.133], [7.578, 5.099, 6.172], [5.448, 2.96, 7.526], [0.123, 8.254, 10.75], [6.96, 9.418, 5.954], [9.551, 8.793, 13.942], [10.036, 3.49, 16.364], [2.882, 0.402, 9.702], [1.35, 4.02, 5.587], [4.796, 8.17, 12.795], [0.034, 3.964, 6.572], [1.805, 1.18, 10.726], [4.025, 5.988, 11.354], [3.249, 5.728, 5.818], [6.077, 6.374, 8.425], [7.47, 6.648, 5.598], [9.483, 6.435, 9.392], [10.176, 10.193, 13.462], [3.808, 7.034, 6.582], [7.525, 0.783, 12.273], [6.783, 1.938, 13.006], [5.039, 7.69, 5.753], [8.508, 7.775, 14.626], [0.839, 9.939, 12.38], [8.325, 9.067, 9.69], [5.955, 4.333, 11.996], [5.196, 4.993, 10.813], [6.71, 7.757, 7.858], [0.316, 5.029, 7.763], [8.005, 0.165, 9.332], [3.755, 6.962, 12.579], [4.504, 6.445, 7.956], [2.979, 3.756, 7.658], [8.636, 7.719, 16.201], [3.453, 10.081, 11.053], [9.283, 2.242, 17.201], [4.164, 3.02, 8.483], [2.217, 0.168, 11.994], [8.44, 7.114, 11.616], [4.05, 3.232, 5.335], [1.554, 6.171, 10.038], [5.555, 2.891, 5.919], [9.143, 7.782, 10.239], [9.461, 0.794, 8.766], [3.743, 1.508, 8.891], [9.966, 0.881, 7.236], [7.671, 0.995, 10.654], [0.534, 10.145, 6.924], [2.902, 4.169, 6.067], [2.411, 9.718, 8.663], [6.147, 6.06, 9.976], [6.595, 4.036, 5.407], [2.102, 4.342, 13.314], [0.008, 2.388, 6.959], [5.368, 10.103, 14.552], [6.949, 8.079, 14.314], [3.668, 6.198, 13.999], [2.347, 7.677, 12.17], [0.559, 6.25, 8.774], [9.084, 4.483, 6.006], [5.972, 9.003, 13.441], [1.488, 8.949, 7.577], [4.518, 3.912, 9.776], [8.576, 0.774, 6.426], [6.12, 1.372, 5.744], [6.996, 5.216, 7.707], [7.029, 0.372, 6.68], [1.126, 7.113, 11.326], [2.605, 8.134, 6.691], [6.599, 0.377, 8.305], [6.583, 7.89, 6.234], [2.239, 1.644, 17.949], [3.334, 8.585, 19.6], [6.959, 5.113, 23.274], [2.04, -0.135, 21.468], [4.951, 3.338, 19.161], [3.151, 8.612, 21.75], [5.646, 1.487, 16.27], [9.817, 3.363, 21.27], [6.71, 3.433, 17.845], [2.307, 5.227, 17.736], [0.938, 3.382, 17.322], [10.05, 3.401, 19.119], [4.517, 1.615, 23.239], [2.079, 8.698, 17.783], [0.565, -0.138, 22.856], [4.57, -0.134, 21.274], [9.766, 1.615, 23.23], [3.154, 1.615, 21.759], [8.401, 5.112, 21.746], [9.764, 5.118, 23.226], [6.961, 8.608, 23.275], [3.48, 1.676, 19.652], [1.708, 1.613, 23.282], [5.816, -0.141, 22.859], [4.568, 3.362, 21.275], [0.882, -0.028, 17.606], [8.421, 7.264, 18.754], [7.286, 3.36, 21.468], [4.814, 6.882, 19.101], [5.814, 6.86, 22.853], [3.456, 6.984, 17.621], [5.815, 3.361, 22.86], [8.403, 1.612, 21.752], [8.735, 4.964, 19.693], [0.845, 4.998, 19.316], [2.037, 3.363, 21.469], [3.493, 5.124, 19.512], [5.987, 8.615, 19.302], [9.815, 6.862, 21.263], [7.287, -0.139, 21.465], [0.985, 6.905, 17.556], [7.513, -0.035, 16.017], [7.498, 1.522, 17.774], [0.562, 3.363, 22.858], [7.355, 8.502, 17.544], [3.151, 5.114, 21.753], [1.707, 5.115, 23.276], [9.819, -0.134, 21.268], [6.214, 6.751, 17.463], [4.565, 6.86, 21.269], [6.96, 1.609, 23.279], [4.75, -0.259, 19.196], [8.662, 1.78, 19.595], [0.784, 1.774, 19.417], [10.144, 0.065, 19.151], [5.977, 5.174, 19.494], [8.979, 4.581, 12.118], [4.255, 3.82, 14.543], [3.325, -0.09, 17.844], [0.562, 6.862, 22.85], [0.488, 8.667, 19.34], [2.034, 6.863, 21.458], [4.517, 8.611, 23.225], [8.401, 8.612, 21.745], [7.465, 5.315, 18.113], [5.95, 1.378, 19.107], [7.285, 6.862, 21.457], [1.709, 8.61, 23.275], [10.276, 6.736, 19.168], [9.766, 8.613, 23.22], [4.516, 5.115, 23.23], [3.594, 3.314, 17.662], [0.2, 6.282, 12.392], [10.043, 3.505, 14.836], [9.297, 4.693, 17.271], [2.055, 0.251, 14.962], [2.511, 1.435, 15.806], [9.164, 6.0, 12.464], [4.162, 2.634, 15.886], [2.42, 5.028, 15.744], [2.765, 0.49, 13.537], [0.512, 0.419, 14.69], [7.505, 3.523, 12.292], [8.774, 6.303, 13.935], [5.548, 9.586, 17.023], [8.342, 10.085, 18.412], [3.075, 4.757, 14.368], [5.366, 3.112, 13.223], [5.974, 0.066, 15.888], [6.804, 9.816, 12.361], [2.32, 9.387, 15.565], [0.329, 3.888, 13.282]]}, "run_times": ["melt and quench of 2 cells with the learned potential PET-MAD, 64 runs (164 atoms): 2,331 to 5,961 s each on 4 vCPUs (AMD EPYC, Intel Xeon).", "r²SCAN relaxation, 128 runs (164 atoms): 110 to 1,378 s each on 16 vCPUs (AMD EPYC, Intel Xeon).", "HSE06 single point, 4 runs (164 atoms): 411 to 694 s each on 16 vCPUs (AMD EPYC, Intel Xeon)."]}